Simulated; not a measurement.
{"formula": "RbK2Ag3Bi2", "space_group": "R-3m", "property": "band gap under pressure", "method": {"name": "r²SCAN+rVV10, from cells of slightly less and more volume with the shape and atoms relaxed, at 0 K", "program": "dft", "known_error": "In our tests of r²SCAN on nine mostly stiff crystals without moments, the gap's dE/d ln V was on average 1.0 eV from the measured one and its dE/dP 7 meV per GPa, though a soft crystal's error per GPa can be many times that."}, "notes": ["The slopes leave out spin–orbit coupling, which can change them.", "The remaining notes are on the crystal's structure and ground state.", "The gap in r²SCAN+rVV10 is typically 20 to 30% too narrow, by our tests.", "With spin–orbit coupling a gap in r²SCAN+rVV10 is usually too narrow, so it needn't be nearer the real one than the gap without."], "values": {"gap_slope_with_pressure_meV_per_GPa": -115, "gap_slope_with_log_volume_eV": 2.52, "least_direct_gap_slope_with_log_volume_eV": 2.52, "hydrostatic_bulk_modulus_GPa": 22.0}, "structure": {"cell": {"a": 6.173, "c": 23.08}, "sites": [["Rb", "3a", 0, 0, 0], ["K", "6c", 0, 0, 0.4163], ["Ag", "9d", 0.5, 0, 0.5], ["Bi", "6c", 0, 0, 0.2601]], "relaxed_in": "r²SCAN+rVV10", "starting_structure": "a calculated one from the Open Quantum Materials Database"}, "ground_state": {"method": "r²SCAN+rVV10", "program": "dft", "energy_above_hull_meV_per_atom": 0, "band_gap_eV": 1.22, "band_gap_with_spin_orbit_eV": 0.89, "magnetic_order": "none"}, "notes_on_the_results": {"notes": ["With 2% less and more volume (steps of 0.02 in ln V), and the shape and atoms relaxed, the pressure changes by +0.46 and −0.42 GPa, which is a bulk modulus of 22.0 GPa. Each 1% of volume changes a by 0.32% and c by 0.35%.", "The r²SCAN+rVV10 gap changes by −51 meV when squeezed and by +50 meV when stretched, so dE/d ln V is 2.52 eV and dE/dP is −114.7 meV per GPa.", "The gap stays direct, so the least direct gap has nearly the same slope."]}, "run_times": {"this_property": ["r²SCAN+rVV10 relaxation in a fixed cell, 5 runs (8 atoms, 196 k-points): from 8 s (2 steps) to 18 s (4 steps) on 16 vCPUs (Intel Xeon), summing to 64 s.", "r²SCAN+rVV10 single point with band energies, 3 runs (8 atoms, 49 k-points, bands at 26 k-points): 10 to 13 s each on 4 vCPUs (Intel Xeon), summing to 33 s.", "Together these used 19 vCPU-minutes."]}}